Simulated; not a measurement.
{"formula": "Fe(NH3)2C2O4", "space_group": "C2/c", "property": "magnetic ordering temperature, exchange couplings and magnons", "method": {"name": "r²SCAN+U+rVV10 (U = 2.5 eV on Fe) fit to collinear orders' energies, with a classical Monte Carlo", "program": "The DFT code and UppASD 6.0.2", "known_error": "On oxides and fluorides with a U it was mostly too low, and came within a quarter of the measured ordering temperature for 7 of 9 in our first test but only 1 of 11 in a second, where it gave 0.1 to 2 times the measured one, and it was far too high for a ferromagnetic iodide."}, "notes": ["The couplings are from the energies of collinear orders, with the relaxed crystal held. 16 runs were made, in cells of up to 60 atoms. The k-meshes have 16 to 36 points.", "The magnons are from linear spin-wave theory without anisotropy.", "The Curie–Weiss temperature is much rougher than an ordering temperature, and can have the wrong sign where couplings compete.", "A coupling's neighbours are the number of such pairs that an atom of its first site has, on average.", "With the same couplings, quantum spins S would have mean-field and Curie–Weiss temperatures (S + 1)/S times as large as these classical ones.", "With a U the couplings and magnons may still be too strong. Classical spins order too low, which can hide that in the temperature.", "The remaining notes are on the crystal's structure and ground state.", "In our tests on oxides, the gap in r²SCAN with a U missed measured ones by 0.5 eV on average, and was about as often too wide as too narrow.", "r²SCAN+U+rVV10 can choose the wrong magnetic order, or give one to a crystal that really has none."], "caution": "Some of these results are doubtful; see the notes after them.", "structure": {"cell": {"a": 13.175, "b": 6.731, "c": 8.809, "beta": 128.27}, "sites": [["Fe", "4e", 0, 0.2615, 0.25], ["C", "8f", 0.0587, 0.056, 0.5881], ["O", "8f", 0.095, 0.2095, 0.5518], ["O", "8f", 0.1094, -0.0134, 0.7527], ["N", "8f", 0.1504, 0.4624, 0.3243], ["H", "8f", 0.129, 0.4208, 0.7349], ["H", "8f", 0.2021, 0.4828, 0.9614], ["H", "8f", 0.2157, 0.3776, 0.327]], "relaxed_in": "r²SCAN+U+rVV10 (U = 2.5 eV on Fe)", "starting_structure": "a measured one from the Crystallography Open Database"}, "values": {"neel_temperature_K": 4.1, "mean_field_temperature_K": 19, "curie_weiss_temperature_K": -19, "model_keeps_the_order": true, "magnon_bandwidth_meV": 2.5, "fastest_magnon_speed_km_per_s": 1.7, "slowest_magnon_speed_km_per_s": 0.2, "mean_spins_with_what_they_induce_μB": {"Fe": 4.0}, "chief_couplings": [{"pair": "Fe–Fe", "distance_Å": 5.18, "neighbours": 2, "spins": "opposed", "J_meV": -0.02}, {"pair": "Fe–Fe", "distance_Å": 5.45, "neighbours": 2, "spins": "opposed", "J_meV": -0.04}, {"pair": "Fe–Fe", "distance_Å": 5.64, "neighbours": 2, "spins": "opposed", "J_meV": -2.43}, {"pair": "Fe–Fe", "distance_Å": 6.73, "neighbours": 2, "spins": "parallel", "J_meV": -0.01}, {"pair": "Fe–Fe", "distance_Å": 7.77, "neighbours": 4, "spins": "parallel", "J_meV": 0.0}]}, "ground_state": {"method": "r²SCAN+U+rVV10", "program": "dft", "energy_above_hull_meV_per_atom": 54, "magnetic_order": "antiferromagnetic"}, "notes_on_the_results": {"notes": ["They are fitted to E = −Σ J e·e over pairs of unit vectors, so a positive J favours parallel spins. There are 7 couplings, out to 8.4 Å, which take in those of longer bonds. Of the couplings, 2 are too small to tell from none, and taken as none. The fit misses the energies by 0.00 meV per spin, where those energies span 5.0 meV per spin.", "All of one atom's couplings add up to: Fe +4.97 meV. In such a sum each counts as positive where it favours this order. In the model, parallel spins lie 5.0 meV per spin above this order, with the structure held.", "In the model this order is stable against every small turn, so no spiral, canting or other order lies lower.", "In one direction its order has next to no stiffness, since its layers or chains are hardly coupled or since couplings cancel, and a lone layer or chain of such spins never quite orders. So the Monte Carlo's figure is only an estimate: the temperature at which the order spreads across the finite sample that was simulated, or across one of its layers. Whether and where the real crystal orders would depend on its anisotropy and on quantum fluctuations, which are left out."]}, "run_times": {"this_property": ["r²SCAN+U+rVV10 single point, 16 runs (spin-polarised): from 8 s (30 atoms, 36 k-points) to 34 s (60 atoms, 16 k-points) on 16 vCPUs (AMD EPYC), summing to 4.8 min.", "UppASD, classical Heisenberg Monte Carlo temperature scan with the model's ground state and spin waves (2 spins and 12 couplings per cell, supercells of some thousands of spins): 19 s on 16 vCPUs (AMD EPYC).", "Together these used 82 vCPU-minutes."]}}